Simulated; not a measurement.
{"formula": "BiTeSe", "space_group": "C2/m", "property": "Seebeck coefficient against doping and temperature", "of": {"carriers": "holes"}, "method": {"name": "Boltzmann equation at a constant relaxation time, on HSE06's bands with spin–orbit coupling, as our own script fitted them to its levels and r²SCAN's", "program": "The DFT code and BoltzTraP2 26.3.1", "known_error": "In our tests on 16 doped crystals with gaps under 1 eV in r²SCAN, it missed 66 measured coefficients by 20 μV/K in the median, and nine in ten by under 70."}, "notes": ["BoltzTraP2 interpolated the bands from 655 k-points that symmetry leaves distinct, and misses further points near the edges by about 4 meV.", "The undoped values hang on the gap, and the coefficient above all on the assumption that electrons and holes have the same relaxation time. At 300 K they hold only for a perfect crystal, since a real one's defects can outnumber so few carriers.", "Each mass is that of one parabolic band with as many holes and the same conductivity or Seebeck coefficient. Those are of the holes alone, and count the undoped crystal's own among them.", "The values without an axis are for grains of all orientations side by side. In so low a symmetry the axes are the conductivity's principal ones, which are found anew at each doping and temperature.", "While one sign of carrier conducts, the coefficient depends on how the relaxation time changes with energy, and not on its length. The second set of values has scattering in proportion to the density of states, which in doped crystals missed measurements by more, nearly always falling short, and sometimes had the wrong sign.", "The highest power factor is sought among the dopings of 10¹⁷ to 10²¹ per cm³ that give the coefficient the carriers' own sign, and leave the Fermi level within 0.5 eV of the gap.", "Doping only moves the Fermi level in the static crystal's bands, which is crude at 10²¹ per cm³. Phonon drag and polarons are left out, and whether the crystal can be so doped or so heated isn't calculated.", "The remaining notes are on the crystal's structure and ground state.", "The ground state's two gaps alone don't show whether spin–orbit coupling has inverted the bands.", "Without spin–orbit coupling, the gap in r²SCAN+rVV10 of a compound of Pb, Bi or Po can be far wider than the real one, as it is in PbTe and Bi₂Te₃.", "With spin–orbit coupling a gap in r²SCAN+rVV10 is usually too narrow, unless the bands are inverted, so it needn't be nearer the real one than the gap without."], "caution": "Some of these results are doubtful; see the notes after them.", "values": {"net_doping_per_cm3": [1e+18, 1e+19, 1e+20, 1e+21], "seebeck_coefficient_microvolt_per_K": {"300 K": [407, 236, 112, 38], "600 K": [266, 353, 190, 71], "900 K": [91, 214, 243, 100]}, "seebeck_coefficient_with_scattering_by_density_of_states_microvolt_per_K": {"300 K": [268, 105, 34, -31], "600 K": [155, 218, 83, -10], "900 K": [26, 110, 129, 16]}, "seebeck_coefficient_by_axis_microvolt_per_K": {"best conducting": {"300 K": [398, 226, 101, 11], "600 K": [351, 336, 168, 37], "900 K": [108, 218, 213, 67]}, "second": {"300 K": [413, 255, 139, 57], "600 K": [108, 380, 227, 93], "900 K": [33, 178, 276, 120]}, "third": {"300 K": [462, 276, 123, 63], "600 K": [248, 385, 219, 102], "900 K": [163, 274, 284, 131]}}, "conductivity_over_relaxation_time_1e18_per_ohm_m_s": {"300 K": [0.15, 1.4, 12, 59], "600 K": [0.26, 1.1, 9.7, 55], "900 K": [1.3, 1.6, 7.7, 49]}, "conductivity_over_relaxation_time_by_axis_1e18_per_ohm_m_s": {"best conducting": {"300 K": [0.33, 3.1, 23, 78], "600 K": [0.44, 2.1, 17, 70], "900 K": [2.1, 2.6, 12, 61]}, "second": {"300 K": [0.082, 0.76, 7.7, 65], "600 K": [0.23, 0.76, 7.3, 60], "900 K": [1.4, 1.5, 6.6, 53]}, "third": {"300 K": [0.044, 0.47, 4.9, 35], "600 K": [0.11, 0.46, 4.3, 34], "900 K": [0.62, 0.77, 3.9, 32]}}, "undoped_seebeck_coefficient_microvolt_per_K": {"300 K": 173, "600 K": 119, "900 K": 73}, "undoped_seebeck_coefficient_with_scattering_by_density_of_states_microvolt_per_K": {"300 K": 204, "600 K": 44, "900 K": 15}, "undoped_seebeck_coefficient_by_axis_microvolt_per_K": {"best conducting": {"300 K": 482, "600 K": 253, "900 K": 90}, "second": {"300 K": -251, "600 K": -72, "900 K": 15}, "third": {"300 K": -58, "600 K": 100, "900 K": 147}}, "undoped_conductivity_over_relaxation_time_1e18_per_ohm_m_s": {"300 K": 0.0025, "600 K": 0.22, "900 K": 1.3}, "undoped_conductivity_over_relaxation_time_by_axis_1e18_per_ohm_m_s": {"best conducting": {"300 K": 0.0041, "600 K": 0.34, "900 K": 2.0}, "second": {"300 K": 0.0024, "600 K": 0.23, "900 K": 1.4}, "third": {"300 K": 0.001, "600 K": 0.099, "900 K": 0.61}}, "undoped_carriers_of_each_sign_per_cm3": {"300 K": 9900000000000000.0, "600 K": 1.2e+18, "900 K": 9.4e+18}, "fermi_level_below_the_valence_band_top_eV": {"300 K": [-0.04, 0.03, 0.12, 0.32], "600 K": [-0.15, -0.05, 0.08, 0.29], "900 K": [-0.17, -0.13, 0.02, 0.27]}, "conductivity_mass_in_electron_masses": {"300 K": [0.18, 0.2, 0.24, 0.48], "600 K": [0.25, 0.26, 0.29, 0.52], "900 K": [0.35, 0.35, 0.37, 0.58]}, "seebeck_mass_in_electron_masses": {"300 K": [0.51, 0.61, 0.9, 1.3], "600 K": [0.82, 0.84, 0.95, 1.2], "900 K": [1.0, 1.0, 1.0, 1.2]}, "highest_power_factor_over_relaxation_time_1e10_W_per_m_K2_s": {"300 K": 15, "600 K": 37, "900 K": 58}, "doping_at_that_power_factor_per_cm3": {"300 K": 1e+20, "600 K": 2e+20, "900 K": 4e+20}, "seebeck_coefficient_at_that_power_factor_microvolt_per_K": {"300 K": 107, "600 K": 146, "900 K": 157}, "gap_of_these_bands_eV": 0.33}, "structure": {"cell": {"a": 15.95, "b": 4.333, "c": 5.95, "beta": 106.44}, "sites": [["Bi", "4i", 0.1621, 0, 0.2492], ["Te", "4i", 0.4809, 0, 0.7525], ["Se", "4i", 0.2086, 0, 0.7227]], "relaxed_in": "r²SCAN+rVV10", "starting_structure": "a calculated one from the Alexandria database"}, "ground_state": {"method": "r²SCAN+rVV10", "program": "dft", "energy_above_hull_meV_per_atom": 52, "magnetic_order": "none"}, "notes_on_the_results": {"notes": ["The bands are r²SCAN's, corrected by a fit to HSE06's own levels at 54 k-points. Near the edges the fit misses a point that is left out of it by about 8 meV, on average.", "The bands have a gap of 0.33 eV, against a gap of 0.24 eV in r²SCAN with spin–orbit coupling. HSE06 was made self-consistent on a thin k-mesh, which can widen a narrow gap by about 0.05 eV.", "Within 0.3 eV of their top, the valence bands have maxima at the zone-boundary point k = (1, 0, −0.5) (one valley), at a point near k = (0, 0.29, 0.5) (2 valleys, 0.05 eV lower) and at Γ (one valley, 0.09 eV lower). Here k is in the reciprocal axes of the conventional cell. Valleys with a barrier of under 15 meV between them count as one.", "The undoped crystal's own electrons and holes change the coefficient by 10 μV/K or more up to 10¹⁹ per cm³ at 600 K and up to 10¹⁹ at 900 K, and the second set's often at heavier doping and lower temperature too. Those values hang on the gap, and on giving electrons and holes the same relaxation time."]}, "run_times": {"this_property": ["r²SCAN single point, 2 runs (6 atoms): 4 s (48 k-points) and 12 s (200 k-points) on 4 vCPUs (AMD EPYC).", "r²SCAN single point with band energies (6 atoms, 120 k-points, bands at 184 k-points): 9 s on 16 vCPUs (AMD EPYC).", "r²SCAN single point with band energies, 4 runs (6 atoms, 120 k-points): from 11 s (bands at 30 k-points) to 15 s (bands at 71 k-points) on 4 vCPUs (AMD EPYC), summing to 52 s.", "r²SCAN+SOC single point with band energies, 9 runs (6 atoms, 120 k-points): from 6 s (bands at 12 k-points) to 35 s (bands at 129 k-points) on 16 vCPUs, summing to 3.2 min.", "Gaussian-process model of a hybrid's correction to the bands, 4 runs: 2 to 4 s each on 4 vCPUs (Intel Xeon), summing to 10 s.", "HSE06+SOC single point with band energies, 3 runs (6 atoms, 30 k-points, light settings): from 55 s (bands at 12 k-points) to 2.4 min (bands at 18 k-points) on 16 vCPUs, summing to 4.5 min.", "BoltzTraP2, band interpolation and Boltzmann transport (6 atoms, 5 bands, 655 irreducible k-points): 30 s on 4 vCPUs (Intel Xeon).", "BoltzTraP2, band interpolation and search for valleys (6 atoms, 5 bands, 655 irreducible k-points): 27 s on 4 vCPUs (Intel Xeon).", "Together these used 2.2 vCPU-hours."]}}